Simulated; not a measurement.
{"material": "amorphous Mg₀.₆Hf₀.₄O₁.₄ on monolayer MoS₂", "family": "amorphous insulators on monolayer channels", "design": {"channel": "MoS2", "host": "Mg", "guest": "Hf", "share": 0.4, "nitrogen": 0}, "what": "one periodic stack of amorphous Mg₀.₆Hf₀.₄O₁.₄ and monolayer MoS₂, with two interfaces", "formula": "Hf21Mg31Mo12H8O77S24", "method": "A stack is periodic, with one perfect trigonal prismatic sheet of 12 formula units between the two faces of a film of the insulator. The film was melted and quenched alone by the learned potential PET-MAD, with every mass set to 25 u, and four hydrogens on each face, which extra anions balance (two H₂O in an oxide). Restraints kept it within 21 Å, the anions apart, and each hydrogen on an anion near its face. That potential, with D3's dispersion, laid the sheet on the film and set the stack's height. Then r²SCAN+rVV10 relaxed its atoms for up to about eight steps at Γ, and r²SCAN at one other k-point lined up the sheet and the film's middle by the potentials at their atoms. The insulator's edges are medians over 6 cells of the glass alone, which PET-MAD quenched and r²SCAN relaxed. They are from PBE0 with 1/ε∞ of exact exchange, in one snapshot of PET-MAD's zero-point and 300 K vibrations. The sheet is cut from the 2H crystal, as r²SCAN+rVV10 relaxes that. Its edges are the free sheet's in HSE06, each moved as spin–orbit coupling moves r²SCAN's. The code is our DFT code, but for the crystal, the spin–orbit shifts and the glass's ε∞, which are VASP's.", "check_against_measurements": {"summary": "This method failed its check, against 20 barriers for holes by photoemission on MoS₂ and WS₂ of one or more layers. A change of insulator was 1.31 eV off (root mean square), where 0.5 was allowed and predicting no change gives 1.28. The values were 1.0 eV off, and the worst, one each of TiO₂ and ZnO, 2.5 eV. Three changes of channel on silica were 0.95 eV off, against 0.57. Six conduction edges by internal photoemission were from 0.4 eV too low to 1.4 eV too high. These figures are from before hydrogen was tethered to the anions in the melt. The channel's gap, which the barrier for electrons subtracts, is unchecked, as are the density, the permittivity and the bonds.", "properties": {}}, "caveats": ["The barriers rest on the dipoles of the film's faces, which the potential and the assumed amount of hydrogen set, and the standard errors leave that out. The potential feels no long-range field, and nothing keeps a film unpolarised. So a stack's barriers are for the film's middle, between faces whose own can differ by 2 eV. An insulator that is grown on a sheet may meet it quite differently, and its screening of the sheet's gap isn't included.", "A stack has a gap if r²SCAN gives it over 0.3 eV at its one k-point. The others are averaged in, and the mean is unsound if they are the majority.", "By our own rule, a cell is partly crystallised if its cations' strongest Bragg peak is over half a perfect crystal's. Glassy ones have 0.15 to 0.4 of it, and some lie between.", "The hybrid's gaps of these glasses can miss those of real films by about 2 eV either way. Silica's is 9.9 eV against a measured 8.9 (Afanas'ev and Stesmans, 2000).", "The quick quench leaves defects in some films, such as molecules of water, or silicon with under four anions."], "this_stack": {"electron_barrier_ev": 2.739, "hole_barrier_ev": 1.38, "r2scan_gap_at_one_k_point_ev": 1.998}, "mean_of_all_stacks": {"electron_barrier_ev": 3.024, "hole_barrier_ev": 1.099, "percent_with_a_gap": 100.0}, "partly_crystallised": false, "strongest_bragg_peak_of_the_cations": 0.188, "closest_pair_across_without_hydrogen": {"atoms": "S–O", "angstrom": 2.78}, "hydrogens_on_no_anion": 0, "oxygens_with_two_or_more_hydrogens": 0, "quench_ps": 15.3, "structure_from_learned_potential": {"lattice_angstrom": [[11.0, 0.0, 0.0], [-5.5, 9.526, 0.0], [0.0, 0.0, 23.745]], "sites_fractional": [["Mo", 0.1606, 0.6414, 0.059], ["S", 0.8283, 0.3092, 0.9932], ["S", 0.8293, 0.31, 0.1242], ["Mo", 0.3276, 0.975, 0.0599], ["S", 0.9951, 0.6424, 0.9931], ["S", 0.9938, 0.6419, 0.1241], ["Mo", 0.1607, 0.1416, 0.0582], ["S", 0.8296, 0.8092, 0.9921], ["S", 0.8262, 0.808, 0.1233], ["Mo", 0.3267, 0.4742, 0.0568], ["S", 0.995, 0.1427, 0.9922], ["S", 0.9943, 0.1423, 0.1237], ["Mo", 0.4951, 0.8089, 0.0582], ["S", 0.1595, 0.4754, 0.9927], ["S", 0.1618, 0.4744, 0.1236], ["Mo", 0.4954, 0.3091, 0.0583], ["S", 0.1619, 0.9746, 0.9936], ["S", 0.1598, 0.9757, 0.1244], ["Mo", 0.6618, 0.6415, 0.0569], ["S", 0.3276, 0.3076, 0.9925], ["S", 0.3279, 0.3098, 0.1233], ["Mo", 0.829, 0.9756, 0.0578], ["S", 0.4943, 0.643, 0.9916], ["S", 0.4931, 0.6387, 0.1213], ["Mo", 0.6638, 0.1431, 0.059], ["S", 0.3273, 0.8098, 0.9941], ["S", 0.3291, 0.8077, 0.1248], ["Mo", 0.8286, 0.4753, 0.0581], ["S", 0.4958, 0.1405, 0.9951], ["S", 0.496, 0.1435, 0.1245], ["Mo", 0.9942, 0.8082, 0.0585], ["S", 0.6617, 0.4742, 0.9921], ["S", 0.6624, 0.4762, 0.1227], ["Mo", 0.9941, 0.3084, 0.0582], ["S", 0.6627, 0.9763, 0.9929], ["S", 0.6627, 0.9757, 0.1233], ["O", 0.3291, 0.8332, 0.6812], ["O", 0.1729, 0.2363, 0.8216], ["Mg", 0.7585, 0.8673, 0.7499], ["O", 0.9705, 0.2955, 0.2653], ["O", 0.1715, 0.087, 0.4361], ["O", 0.8268, 0.2493, 0.367], ["O", 0.1978, 0.4119, 0.6109], ["Hf", 0.9912, 0.226, 0.8071], ["Hf", 0.13, 0.6283, 0.7963], ["O", 0.4384, 0.498, 0.8652], ["Mg", 0.694, 0.7707, 0.5109], ["O", 0.316, 0.6774, 0.4086], ["O", 0.2479, 0.0908, 0.6655], ["O", 0.4364, 0.008, 0.5751], ["Mg", 0.3338, 0.0954, 0.4762], ["O", 0.1217, 0.8255, 0.5843], ["Hf", 0.386, 0.3211, 0.8346], ["Hf", 0.1939, 0.4703, 0.6947], ["O", 0.3565, 0.7112, 0.5349], ["O", 0.7205, 0.6852, 0.7162], ["O", 0.1738, 0.6373, 0.2542], ["Mg", 0.5241, 0.5266, 0.6947], ["O", 0.33, 0.5274, 0.2969], ["O", 0.0796, 0.0961, 0.3324], ["Mg", 0.7326, 0.3354, 0.6359], ["Mg", 0.8135, 0.0781, 0.5091], ["O", 0.0173, 0.5295, 0.3491], ["O", 0.0039, 0.4129, 0.8223], ["Mg", 0.5335, 0.4699, 0.4602], ["Hf", 0.334, 0.5696, 0.4745], ["Mg", 0.6708, 0.2578, 0.4937], ["Hf", 0.2284, 0.244, 0.3793], ["O", 0.5122, 0.0783, 0.3723], ["Mg", 0.071, 0.937, 0.3734], ["Hf", 0.1197, 0.4623, 0.2996], ["Hf", 0.9686, 0.3971, 0.422], ["O", 0.4068, 0.3712, 0.7486], ["O", 0.2838, 0.5897, 0.7675], ["O", 0.0304, 0.5932, 0.4583], ["Mg", 0.074, 0.7004, 0.302], ["Mg", 0.2422, 0.9311, 0.7228], ["Mg", 0.9397, 0.1574, 0.3291], ["Hf", 0.4566, 0.635, 0.3603], ["O", 0.5621, 0.6989, 0.4446], ["O", 0.5332, 0.0815, 0.7738], ["O", 0.3627, 0.153, 0.8829], ["Mg", 0.762, 0.8389, 0.3952], ["Mg", 0.8803, 0.1577, 0.6862], ["O", 0.8158, 0.5603, 0.6257], ["Mg", 0.6251, 0.489, 0.5822], ["O", 0.9166, 0.582, 0.7884], ["O", 0.6691, 0.9214, 0.5623], ["Mg", 0.4025, 0.59, 0.5927], ["O", 0.6672, 0.0888, 0.2581], ["O", 0.0763, 0.5738, 0.5728], ["O", 0.5049, 0.3658, 0.6503], ["Hf", 0.5775, 0.2922, 0.3733], ["Mg", 0.4401, 0.7653, 0.7231], ["O", 0.6277, 0.9086, 0.6846], ["O", 0.2231, 0.8315, 0.7953], ["O", 0.6473, 0.7214, 0.3273], ["O", 0.702, 0.3935, 0.3039], ["O", 0.138, 0.425, 0.4851], ["O", 0.4542, 0.8124, 0.3243], ["Mg", 0.6839, 0.073, 0.3948], ["Mg", 0.1444, 0.7128, 0.6432], ["O", 0.7294, 0.5985, 0.5068], ["Hf", 0.8584, 0.6166, 0.4407], ["O", 0.3204, 0.1139, 0.7709], ["O", 0.6391, 0.0628, 0.4729], ["O", 0.7786, 0.4051, 0.4313], ["O", 0.8426, 0.0192, 0.8084], ["Mg", 0.0206, 0.9937, 0.5065], ["O", 0.3982, 0.2618, 0.3443], ["Hf", 0.6477, 0.0201, 0.8128], ["O", 0.0788, 0.2685, 0.7248], ["Hf", 0.7293, 0.593, 0.3092], ["Mg", 0.5058, 0.9695, 0.6455], ["O", 0.2451, 0.6497, 0.8704], ["Mg", 0.2251, 0.2906, 0.55], ["O", 0.0404, 0.7969, 0.6928], ["Hf", 0.3567, 0.8783, 0.3813], ["O", 0.8895, 0.751, 0.3754], ["O", 0.598, 0.3399, 0.8113], ["Mg", 0.3706, 0.7049, 0.2485], ["O", 0.771, 0.2068, 0.8618], ["O", 0.7685, 0.9879, 0.351], ["Mg", 0.0565, 0.9484, 0.6379], ["Hf", 0.8602, 0.6213, 0.7074], ["O", 0.0778, 0.5592, 0.7036], ["Mg", 0.4977, 0.9201, 0.5201], ["O", 0.8145, 0.2079, 0.7577], ["Mg", 0.7895, 0.2794, 0.2859], ["O", 0.3184, 0.9041, 0.4659], ["O", 0.3998, 0.5991, 0.6747], ["O", 0.6063, 0.5544, 0.2424], ["O", 0.018, 0.1735, 0.5441], ["Hf", 0.7954, 0.3674, 0.7967], ["Hf", 0.7343, 0.856, 0.6272], ["Hf", 0.0113, 0.3634, 0.563], ["O", 0.1914, 0.8635, 0.3474], ["O", 0.8397, 0.9328, 0.4676], ["O", 0.8705, 0.29, 0.4997], ["Hf", 0.5108, 0.2475, 0.7324], ["O", 0.6102, 0.6595, 0.5999], ["O", 0.7374, 0.3965, 0.7178], ["O", 0.5649, 0.8119, 0.7926], ["O", 0.5614, 0.7835, 0.2228], ["Mg", 0.4119, 0.6444, 0.8366], ["O", 0.8981, 0.9838, 0.6828], ["Mg", 0.6463, 0.9097, 0.2866], ["O", 0.9161, 0.6981, 0.2645], ["O", 0.006, 0.7926, 0.4889], ["O", 0.6143, 0.3064, 0.5653], ["Mg", 0.9092, 0.7066, 0.566], ["O", 0.4085, 0.469, 0.5277], ["Hf", 0.1603, 0.7437, 0.5161], ["Hf", 0.4184, 0.1683, 0.6037], ["O", 0.5517, 0.1572, 0.6666], ["O", 0.8748, 0.277, 0.6268], ["O", 0.6488, 0.5153, 0.3891], ["O", 0.0981, 0.3362, 0.3724], ["Mg", 0.215, 0.192, 0.7321], ["O", 0.8997, 0.875, 0.5807], ["O", 0.4959, 0.9628, 0.8738], ["O", 0.2737, 0.1455, 0.5462], ["O", 0.5036, 0.27, 0.4551], ["Mg", 0.3626, 0.0093, 0.8313], ["O", 0.3672, 0.4522, 0.4117], ["H", 0.5824, 0.7075, 0.2227], ["H", 0.5675, 0.4653, 0.2237], ["H", 0.639, 0.0812, 0.2195], ["H", 0.9093, 0.6883, 0.2241], ["H", 0.4749, 0.9101, 0.9082], ["H", 0.7621, 0.2166, 0.9019], ["H", 0.2002, 0.5841, 0.9008], ["H", 0.4096, 0.1657, 0.9184]]}, "structure_after_r2scan": {"lattice_angstrom": [[11.0, 0.0, 0.0], [-5.5, 9.526, 0.0], [0.0, 0.0, 23.745]], "sites_fractional": [["Mo", 0.1967, 0.6383, 0.0594], ["S", 0.8657, 0.3056, 0.9932], ["S", 0.8638, 0.3055, 0.1251], ["Mo", 0.3634, 0.972, 0.0595], ["S", 0.0311, 0.6388, 0.993], ["S", 0.0296, 0.638, 0.1249], ["Mo", 0.1973, 0.1386, 0.0592], ["S", 0.8652, 0.8062, 0.9926], ["S", 0.8624, 0.804, 0.1242], ["Mo", 0.3643, 0.4728, 0.0581], ["S", 0.0313, 0.1393, 0.9932], ["S", 0.0303, 0.1381, 0.125], ["Mo", 0.5318, 0.8058, 0.0584], ["S", 0.1961, 0.4718, 0.9933], ["S", 0.1983, 0.4722, 0.1251], ["Mo", 0.531, 0.3063, 0.0589], ["S", 0.197, 0.9716, 0.9935], ["S", 0.1966, 0.9717, 0.1252], ["Mo", 0.6973, 0.6382, 0.0575], ["S", 0.3634, 0.3062, 0.9935], ["S", 0.3646, 0.3068, 0.1247], ["Mo", 0.8643, 0.9724, 0.0587], ["S", 0.5306, 0.6395, 0.9917], ["S", 0.5315, 0.638, 0.1224], ["Mo", 0.6985, 0.139, 0.0588], ["S", 0.3631, 0.8052, 0.9941], ["S", 0.365, 0.8051, 0.1249], ["Mo", 0.8641, 0.4718, 0.0585], ["S", 0.531, 0.1388, 0.9939], ["S", 0.5315, 0.1396, 0.1247], ["Mo", 0.0307, 0.8052, 0.0589], ["S", 0.6973, 0.4709, 0.9921], ["S", 0.6982, 0.473, 0.1239], ["Mo", 0.0307, 0.3051, 0.0595], ["S", 0.6985, 0.9727, 0.9925], ["S", 0.6978, 0.9721, 0.1243], ["O", 0.3211, 0.8345, 0.6808], ["O", 0.1661, 0.237, 0.822], ["Mg", 0.7527, 0.8698, 0.7509], ["O", 0.9616, 0.2952, 0.2648], ["O", 0.1655, 0.0904, 0.4351], ["O", 0.8206, 0.2503, 0.3675], ["O", 0.1897, 0.4148, 0.6107], ["Hf", 0.987, 0.2289, 0.806], ["Hf", 0.1198, 0.626, 0.7967], ["O", 0.4292, 0.4962, 0.8667], ["Mg", 0.6879, 0.7744, 0.511], ["O", 0.3097, 0.6808, 0.409], ["O", 0.2412, 0.0918, 0.6658], ["O", 0.4277, 0.0099, 0.5742], ["Mg", 0.3258, 0.0976, 0.4761], ["O", 0.1127, 0.8277, 0.5843], ["Hf", 0.3803, 0.3216, 0.8341], ["Hf", 0.1859, 0.4715, 0.6944], ["O", 0.3475, 0.713, 0.5349], ["O", 0.7132, 0.6871, 0.7162], ["O", 0.1649, 0.6362, 0.2526], ["Mg", 0.5165, 0.5292, 0.6937], ["O", 0.3219, 0.5279, 0.2972], ["O", 0.0738, 0.0993, 0.3314], ["Mg", 0.7234, 0.3375, 0.6356], ["Mg", 0.8044, 0.0796, 0.5092], ["O", 0.0099, 0.5307, 0.3483], ["O", 0.9924, 0.41, 0.8253], ["Mg", 0.5263, 0.4729, 0.4602], ["Hf", 0.326, 0.5717, 0.4749], ["Mg", 0.663, 0.2607, 0.4931], ["Hf", 0.2221, 0.247, 0.3785], ["O", 0.5025, 0.0805, 0.372], ["Mg", 0.0633, 0.9388, 0.3722], ["Hf", 0.1108, 0.4617, 0.2993], ["Hf", 0.9616, 0.3998, 0.4224], ["O", 0.3967, 0.3723, 0.7482], ["O", 0.2731, 0.5862, 0.7679], ["O", 0.0237, 0.5965, 0.4574], ["Mg", 0.0675, 0.7015, 0.3011], ["Mg", 0.2329, 0.9299, 0.7232], ["Mg", 0.9325, 0.1583, 0.3297], ["Hf", 0.448, 0.6369, 0.3608], ["O", 0.5549, 0.7012, 0.4443], ["O", 0.5225, 0.0814, 0.7719], ["O", 0.3578, 0.1533, 0.8837], ["Mg", 0.7529, 0.8407, 0.3948], ["Mg", 0.8671, 0.1568, 0.6867], ["O", 0.8071, 0.5613, 0.6262], ["Mg", 0.6154, 0.4906, 0.5817], ["O", 0.9083, 0.5815, 0.7888], ["O", 0.6601, 0.9227, 0.5629], ["Mg", 0.3935, 0.5923, 0.5929], ["O", 0.6559, 0.0906, 0.2578], ["O", 0.0663, 0.5749, 0.5726], ["O", 0.4952, 0.3668, 0.6498], ["Hf", 0.5677, 0.2939, 0.3729], ["Mg", 0.4315, 0.7678, 0.7234], ["O", 0.6225, 0.9141, 0.6859], ["O", 0.216, 0.8289, 0.7958], ["O", 0.6373, 0.7209, 0.3265], ["O", 0.6946, 0.3956, 0.304], ["O", 0.1303, 0.426, 0.4853], ["O", 0.4457, 0.8146, 0.3237], ["Mg", 0.6747, 0.0741, 0.3938], ["Mg", 0.1353, 0.7139, 0.6433], ["O", 0.7217, 0.6006, 0.5068], ["Hf", 0.851, 0.6191, 0.4403], ["O", 0.3102, 0.1135, 0.7716], ["O", 0.6303, 0.064, 0.4722], ["O", 0.7713, 0.4074, 0.4308], ["O", 0.8345, 0.0238, 0.8092], ["Mg", 0.0124, 0.9957, 0.5064], ["O", 0.3916, 0.2678, 0.3419], ["Hf", 0.6384, 0.0226, 0.8113], ["O", 0.07, 0.2704, 0.7246], ["Hf", 0.722, 0.595, 0.3094], ["Mg", 0.498, 0.9712, 0.6448], ["O", 0.2413, 0.6516, 0.8712], ["Mg", 0.2162, 0.2932, 0.5486], ["O", 0.0315, 0.7966, 0.6933], ["Hf", 0.3479, 0.88, 0.3816], ["O", 0.8811, 0.7528, 0.3748], ["O", 0.5854, 0.3409, 0.8113], ["Mg", 0.3619, 0.7046, 0.2501], ["O", 0.7373, 0.2081, 0.8632], ["O", 0.7596, 0.9887, 0.3496], ["Mg", 0.0494, 0.9487, 0.6374], ["Hf", 0.8515, 0.6215, 0.7078], ["O", 0.0692, 0.5594, 0.7042], ["Mg", 0.4888, 0.9218, 0.5196], ["O", 0.8053, 0.2098, 0.7594], ["Mg", 0.7813, 0.2803, 0.2867], ["O", 0.3098, 0.9059, 0.4657], ["O", 0.3916, 0.6023, 0.6751], ["O", 0.6074, 0.5567, 0.239], ["O", 0.0088, 0.175, 0.5441], ["Hf", 0.7835, 0.3679, 0.7979], ["Hf", 0.726, 0.8569, 0.6279], ["Hf", 0.0019, 0.3645, 0.5633], ["O", 0.1839, 0.8651, 0.3467], ["O", 0.8323, 0.9358, 0.4669], ["O", 0.8618, 0.2925, 0.5], ["Hf", 0.5008, 0.2481, 0.7313], ["O", 0.6008, 0.6599, 0.6014], ["O", 0.7263, 0.3965, 0.7186], ["O", 0.5549, 0.8124, 0.7931], ["O", 0.5504, 0.7799, 0.222], ["Mg", 0.4043, 0.6405, 0.8345], ["O", 0.8913, 0.9853, 0.6835], ["Mg", 0.6375, 0.9103, 0.2853], ["O", 0.9098, 0.703, 0.2648], ["O", 0.9972, 0.7942, 0.4887], ["O", 0.6053, 0.3083, 0.5646], ["Mg", 0.8995, 0.7067, 0.5658], ["O", 0.4017, 0.4719, 0.5278], ["Hf", 0.1516, 0.7459, 0.5162], ["Hf", 0.4093, 0.1697, 0.6029], ["O", 0.5437, 0.1591, 0.6657], ["O", 0.8661, 0.2791, 0.6273], ["O", 0.6412, 0.5179, 0.3889], ["O", 0.0911, 0.3384, 0.3722], ["Mg", 0.2054, 0.1913, 0.7318], ["O", 0.889, 0.875, 0.5805], ["O", 0.4874, 0.9634, 0.8748], ["O", 0.2635, 0.1467, 0.5457], ["O", 0.4946, 0.2729, 0.4543], ["Mg", 0.3553, 0.0103, 0.8305], ["O", 0.3586, 0.4538, 0.4118], ["H", 0.5719, 0.7039, 0.2241], ["H", 0.5482, 0.4611, 0.2272], ["H", 0.5904, 0.0815, 0.2291], ["H", 0.8997, 0.6935, 0.2245], ["H", 0.4377, 0.8757, 0.8949], ["H", 0.6896, 0.1993, 0.8983], ["H", 0.1981, 0.5774, 0.8987], ["H", 0.4111, 0.1675, 0.9176]]}, "definitions": "The barrier for holes is the channel's valence edge less the insulator's, and that for electrons is the insulator's conduction edge less the channel's. By our own rule, the glass's valence edge passes over one filled level for every 20 anions, which in oxides usually puts it 0.2 to 0.7 eV under the highest, and with nitrogen can put it further. Its conduction edge passes over up to as many empty levels that are spread over fewer than ten atoms.", "run_times": ["r²SCAN and HSE06 on the channel in our DFT code, 2 runs (3 to 12 atoms): 8 to 30 s each on 16 vCPUs (AMD EPYC, Intel Xeon).", "melt, quench and vibrations of the glass with PET-MAD, 6 runs (113 atoms): 3,678 to 3,972 s each on 4 vCPUs (AMD EPYC).", "r²SCAN relaxation of the glass in our DFT code, 6 runs (113 atoms): 161 to 482 s each on 16 vCPUs (AMD EPYC, Intel Xeon).", "levels of the glass in our DFT code, once with HSE06 and twice with dielectric-dependent PBE0, 6 runs (113 atoms): 420 to 601 s each on 16 vCPUs (AMD EPYC).", "melt and quench of the film with PET-MAD, 16 runs (137 atoms): 1,039 to 3,076 s each on 4 vCPUs (AMD EPYC, Intel Xeon).", "relaxation of the sheet on the film with PET-MAD and D3, 16 runs (173 atoms): 224 to 671 s each on 4 vCPUs (AMD EPYC, Intel Xeon).", "r²SCAN+rVV10 relaxation of the stack in our DFT code, 16 runs (173 atoms): 75 to 170 s each on 16 vCPUs (AMD EPYC, Intel Xeon)."]}